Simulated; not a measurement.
{"formula": "Na2AgNiO4", "space_group": "P2/m", "property": "refractive index and optical absorption", "method": {"name": "r²SCAN+U by independent particles, moved to HSE06's gap, without excitons, local fields, phonons or spin–orbit coupling", "program": "dft", "known_error": "We have no test on magnets, and in our tests on 54 other crystals with direct gaps over 1.2 eV, it missed the refractive index measured below the gap by 3% on average."}, "notes": ["HSE06 can hold up moments and open a false gap in a compound that is really a metal, as many with one d electron or a mixed valence are.", "The onsets share the error of HSE06's gap. In our tests on 44 magnetic insulators of 3d metals, HSE06 missed the measured gap, mostly an edge of absorption, by 0.7 eV on average, and was usually too wide.", "Coordinates of k are in the reciprocal axes of the conventional cell.", "The remaining notes are on the crystal's structure and ground state.", "In our tests on oxides, the gap in r²SCAN with a U missed measured ones by 0.5 eV on average, and was about as often too wide as too narrow.", "r²SCAN+U can choose the wrong magnetic order, or give one to a crystal that really has none."], "caution": "Some of these results are doubtful; see the notes after them.", "values": {"refractive_index_at_long_wavelengths": 2.43, "electronic_permittivity": 5.9, "refractive_index_at_589_nm": 3.1, "refractive_index_at_589_nm_by_polarisation": {"at 3° from a": 2.26, "nearly perpendicular to the ab plane": 3.39, "along b": 3.52}, "birefringence_at_long_wavelengths": 0.802, "birefringence_at_589_nm": 1.264, "abbe_number": null, "onset_of_direct_absorption_at_1_per_μm_eV": 1.93, "onset_above_band_gap_eV": 0.38, "onset_of_direct_absorption_at_10_per_μm_eV": 2.12, "direct_absorption_at_589_nm_per_μm": 9.1, "efficiency_of_an_ideal_solar_cell_0.5_μm_thick_by_direct_absorption_percent": 18.4}, "structure": {"cell": {"a": 5.791, "b": 2.919, "c": 5.973, "beta": 116.26}, "sites": [["Na", "1a", 0, 0, 0], ["Na", "1f", 0, 0.5, 0.5], ["Ag", "1e", 0.5, 0.5, 0], ["Ni", "1g", 0.5, 0, 0.5], ["O", "2m", 0.308, 0, 0.7596], ["O", "2n", 0.2798, 0.5, 0.3171]], "relaxed_in": "r²SCAN+U (U = 2.4 eV on Ni)", "starting_structure": "a calculated one from the Alexandria database"}, "ground_state": {"method": "r²SCAN+U", "program": "dft", "energy_above_hull_meV_per_atom": 79, "magnetic_order": "ferromagnetic", "kind_of_order_is_decided_in_this_method": false}, "notes_on_the_results": {"notes": ["Every transition is moved up by 1.15 eV, which makes the least direct gap 1.92 eV, as in HSE06. The band gap in HSE06 is 1.55 eV, and without a phonon or the flip of a spin nothing is absorbed between the two.", "The transition across r²SCAN+U's least direct gap, at a point near k = (0.5, 0.24, 0), is weak: its Kane energy 2|p|²/m is 0.19 eV, as a mean over polarisations. The first transition at that point whose mean Kane energy is 1 eV or more lies 1.47 eV higher.", "Some polarisation reaches 1 per μm at 1.92 eV, and at 2.12 eV all of them do, a spread of 0.21 eV. The first polarisation lies at 5° from c and the last perpendicular to the bc plane, 88° apart.", "Up to 9 eV, the mean ε₂, smoothed by 0.1 eV, has 5 peaks, of which the lowest in energy and the most prominent are 3.8 at 2.3 eV, 6.7 at 3.3 eV, 7.2 at 4.7 eV and 2.7 at 6.6 eV.", "Light of 589 nm lies above the direct gap, so the index there is the real part of a complex one, which we haven't tested and which can change fast with the wavelength. The mean index doesn't rise from 656 nm to 486, where it is 2.90 and 2.60, so it has no Abbe number.", "Sunlight (AM1.5G) offers 27.3 mA/cm² above the band gap of 1.55 eV, of which a film 500 nm thick on a mirror, with no reflection at its front, absorbs 16.1 by direct transitions. With only the radiative loss of a perfect absorber with that gap, a film's efficiency would be 18.4%. That is as uncertain as the absorption near the edge.", "The shift exceeds the gap that it corrects, so the strength of the absorption near the edge is uncertain. Where that absorption is strong, the index is uncertain too, even at long wavelengths. In a magnet one shift for all transitions is crude, and those within an ion's own shell, which colour many such crystals, are missing.", "The remaining notes are on the crystal's structure and ground state.", "The magnetic order is undecided, since the lowest states are too close to rank with confidence.", "The gap depends on the order: in r²SCAN+U and on the same k-points, another state, with opposed spins and no net moment, has a gap that is 0.11 eV wider."]}, "run_times": {"this_property": ["HSE06 single point with band energies (8 atoms, 80 k-points, bands at 7 k-points, spin-polarised): 19 s on 16 vCPUs (Intel Xeon).", "r²SCAN+U single point with independent-particle optics (8 atoms, 420 k-points, 210-point k-mesh for the optics, 67 bands, k·p interpolation between the k-points, spin-polarised): 15 s on 16 vCPUs (AMD EPYC).", "r²SCAN+U single point with independent-particle optics (8 atoms, 420 k-points, 1 k-point for the optics, 16 empty bands, spin-polarised): 33 s on 16 vCPUs (Intel Xeon).", "Together these used 18 vCPU-minutes."]}}